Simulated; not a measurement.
{"formula": "NaBiSnCl6", "space_group": "P-31c", "property": "Bader charges", "method": {"name": "r²SCAN+rVV10, with Bader's analysis of the density", "program": "our DFT code", "known_error": "In our tests on over 100 crystals, our DFT code's and VASP's mean charges of an element differed by 0.01 e in the median, and by about 0.3 e at most, in perchlorates, where our DFT code's match a calculation with all the electrons."}, "notes": ["A Bader charge is not an oxidation state: in a salt it's usually smaller, and in an alloy it also counts how the atoms share the space.", "Our own script averages the atoms' charges, and gives any maximum of the density on a bond between two like atoms of a non-metal or metalloid to those atoms.", "The values leave out spin–orbit coupling.", "The remaining notes are on the crystal's structure and ground state.", "Without spin–orbit coupling, the gap in r²SCAN+rVV10 of a compound of Pb, Bi or Po can be far wider than the real one, as it is in PbTe and Bi₂Te₃.", "With spin–orbit coupling a gap in r²SCAN+rVV10 is usually too narrow, so it needn't be nearer the real one than the gap without."], "structure": {"cell": {"a": 6.914, "c": 12.287}, "sites": [["Na", "2c", "1/3", "2/3", 0.25], ["Bi", "2d", "2/3", "1/3", 0.25], ["Sn", "2b", 0, 0, 0], ["Cl", "12i", 0.0041, 0.3461, 0.6254]], "relaxed_in": "r²SCAN+rVV10", "starting_structure": "a calculated one from the Alexandria database"}, "values": {"mean_charges_e": {"Na": 0.88, "Bi": 1.76, "Sn": 1.4, "Cl": -0.67}, "mean_basin_volumes_Å3": {"Na": 8.9, "Bi": 20.3, "Sn": 22.4, "Cl": 33.4}}, "ground_state": {"method": "r²SCAN+rVV10", "program": "our DFT code", "energy_above_hull_meV_per_atom": 28, "magnetic_order": "none"}, "run_times": {"this_property": ["Our DFT code, r²SCAN+rVV10 single point with Bader charges (18 atoms, 75 k-points): 43 s on 4 vCPUs (Intel Xeon)."]}}